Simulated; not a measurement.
{"formula": "TeO2", "space_group": "P4_12_12", "property": "relaxed structure and ground state", "method": {"name": "MS2", "program": "VASP 6.6.1", "in_general": "The crystal is relaxed with density functional theory in VASP, a plane-wave PAW code, using MS2, a meta-GGA functional, with spin. DFT starts from a learned potential's guess (PET-MAD or PET-OMat) where that lies near the starting structure, and from the starting structure too where the guess goes far. A few collinear magnetic orders are tried wherever a moment survives, and the relaxation keeps the starting symmetry unless such an order lowers it. All this is at 0 K, for perfectly ordered crystals, without zero-point energy, spin–orbit coupling, a Hubbard U or long-range dispersion forces. VASP gives the energies, forces and stresses, and our own optimiser moves the atoms and the cell, with the stress corrected for the finite cutoff. In our tests, runs on one structure settled in states up to 0.17 eV per atom apart, and volumes were up to 8% too small."}, "values": {"volume_Å3_per_atom": 14.87, "density_g_per_cm3": 5.94, "formation_energy_eV_per_atom": -1.071, "band_gap_eV": 3.12, "least_direct_gap_eV": 3.19, "magnetic_order": "none"}, "structure": {"cell": {"a": 4.839, "c": 7.62}, "sites": [["Te", "4a", 0.0273, 0.0273, 0], ["O", "8b", 0.1392, 0.259, 0.1872]], "relaxed_in": "MS2", "starting_structure": "a measured one from the Crystallography Open Database", "before_relaxation": {"space_group": "P4_12_12", "cell": {"a": 4.808, "c": 7.612}, "sites": [["Te", "4a", 0.0268, 0.0268, 0], ["O", "8b", 0.1386, 0.2576, 0.1862]]}}, "measured": ["Measured at an unlisted temperature: a = 4.808 Å and c = 7.612 Å (Journal of Physics C 21, 4611, 1988; COD 1530871). The relaxed volume is 1.4% larger. In the measured cell, the relaxed fractional coordinates put every atom within 0.02 Å of its measured place."], "notes_on_the_results": {"notes": ["Relaxed TeO₂: space group P4_12_12, 12 atoms in the primitive cell, 14.87 Å³ per atom, 5.94 g/cm³", "Neighbours: Te has 4 O (2 at 1.89 and 2 at 2.13 Å, the nearest two 103° apart). O has 2 Te at 1.89 and 2.13 Å (138° apart).", "Formation energy: −1.071 eV per atom, from trigonal Te (space group P3_121) and O₂ molecules.", "Magnetism: no moments survive from a start with parallel spins.", "Band gap (MS2): 3.12 eV, indirect, from a point near k = (0.33, 0, 0) to a point near k = (0.25, 0.25, 0). The least direct gap is 3.19 eV, at a point near k = (0.24, 0.24, 0). Here k is in the reciprocal axes of the conventional cell."]}, "run_times": {"this_calculation": ["VASP, MS2 single point, 2 runs (12 atoms): 76 s (108 k-points) and 1.9 min (36 k-points, spin-polarised, light settings) on 4 vCPUs (AMD EPYC).", "The learned potential PET-OMat, finite-difference Hessian to precondition DFT's relaxation (12 atoms): 8 s on 4 vCPUs (AMD EPYC).", "VASP, MS2 relaxation (12 atoms, 36 k-points, 4 steps): 3.5 min on 4 vCPUs (AMD EPYC).", "VASP, MS2 single point with band energies (12 atoms, 75 k-points, bands at 85 k-points): 4.8 min on 4 vCPUs (AMD EPYC).", "Together these used 46 vCPU-minutes."]}}